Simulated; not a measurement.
{"formula": "AgCu2PSe4", "space_group": "I-42m", "property": "point defect", "of": {"defect": "Br on Se's site"}, "method": {"name": "r²SCAN supercell at one k-point, searched from several starting structures in PBEsol, corrected for its size, and set against HSE06's band edges", "program": "VASP 6.6.1, with our DFT code for the band edges and the permittivity, and pydefect 0.10.1 for the correction", "known_error": "Twenty donors' levels were 0.15 eV from measured ones on average, but the seven deeper than 0.1 eV were 0.4 off and the worst 1.4; formation energies were 0.5 eV off for Schottky and Frenkel pairs, nearly all in halides, and a like calculation of neutral oxygen vacancies was 0.8 eV off."}, "notes": ["Br₂ is taken as no richer than at 1000 K and 1 bar, and all else is at 0 K.", "The remaining notes are on the crystal's structure and ground state.", "r²SCAN puts Cu's and Ag's filled d levels too high, so such a compound's gap is typically 0.6 to 1.1 eV too narrow, and can close."], "caution": "Some of these results are doubtful; see the notes after them.", "structure": {"cell": {"a": 5.788, "c": 10.389}, "sites": [["Ag", "2a", 0, 0, 0], ["Cu", "4d", 0, 0.5, 0.25], ["P", "2b", 0, 0, 0.5], ["Se", "8i", 0.2214, 0.2214, 0.3693]], "relaxed_in": "r²SCAN", "starting_structure": "a calculated one from the Alexandria database"}, "values": {"host_band_gap_eV": 1.25, "stable_charges": [0, -1], "further_charges_may_be_stable": true, "transition_levels": [{"charges": "0/-1", "above_valence_band_eV": 0.69, "below_conduction_band_eV": 0.56}], "formation_energy_with_fermi_level_at_valence_band_top_eV": {"+1": 1.95, "0": 1.44, "-1": 2.13}, "formation_energy_with_fermi_level_in_mid_gap_eV": 1.44, "growth_for_these_energies": {"favours_the_defect": "most", "chemical_potentials_from_elements_at_0_K_eV": {"Br": -1.08, "Se": -0.12}, "in_equilibrium_with": ["Br₂ gas at 1000 K and 1 bar", "solid Ag₂PSe₃ from the Materials Project", "solid Cu₃PSe₄ from the Materials Project", "solid Ag₇PSe₆ from the Materials Project"]}, "unpaired_electrons": {"0": 1, "-1": 0}}, "ground_state": {"method": "r²SCAN", "program": "our DFT code", "energy_above_hull_meV_per_atom": 0, "magnetic_order": "none"}, "notes_on_the_results": {"notes": ["Charges from +1 to −1 were calculated, in a supercell of 48 atoms whose images lie 10.5 Å apart. There, at one mean-value k-point, away from Γ, VASP relaxed ten defect structures with PBEsol, and then, with r²SCAN, the best at each charge that the defect held. A relaxation stops, often at its first step in the second functional, once it is predicted to gain under 4 meV more in the first or 8 meV in the second, and that gain is counted. One that runs out of steps may have up to 50 meV left. The size correction (after Kumagai and Oba) uses a static permittivity of 12.1 to 12.3 by axis, from our DFT code's perturbation theory with r²SCAN. That functional gives this crystal a direct gap of only 0.53 eV, so the permittivity is a rough one, from a coarse k-mesh that avoids the points of high symmetry.", "Aligned by the mean electrostatic potential, HSE06's valence-band top lies 0.52 eV below r²SCAN's, and its conduction-band bottom 0.21 eV above r²SCAN's, whose gap is 0.53 eV with the supercell's settings. Unless it is said below, a deep level stays put while those edges move, so its depth changes by that edge's shift.", "At a charge of 0, with one unpaired electron and 46% of the atoms' spin on one P, one Br and two Se, it has 2 Cu at 2.49 Å, 1 Ag at 2.72 Å and 1 P at 2.98 Å, where Se had 1 P at 2.26 Å, 2 Cu at 2.40 Å and 1 Ag at 2.65 Å, and lies 0.5 Å off the site. At a charge of −1, it has 2 Cu at 2.46 Å and 1 Ag at 2.65 Å, where Se had 1 P at 2.26 Å, 2 Cu at 2.40 Å and 1 Ag at 2.65 Å (of which 1 P is now 3.77 Å away), and one P atom has moved 1.4 Å away from the defect's site.", "The following capture's numbers are only for information, and aren't settled, since its level may in truth be shallow. At a charge of −1 the defect can capture a hole from the valence-band top, which frees 0.69 eV. Its luminescence isn't settled, since with the atoms held the charge of 0 didn't stay on the defect, so these numbers are only for information. The atoms then move, by 11.7 amu^½ Å in mass-weighted distance, and give 0.13 eV to phonons, so the emission peaks at 0.56 eV. By the forces that set off that motion, the phonons' mean energy is 16 meV, and so the Huang–Rhys factor is 8.4. That makes the band 0.11 eV wide at half its height in the cold, and 0.20 eV at 300 K. The two states' parabolas cross 0.58 eV up, which is the classical barrier to capture without light. Any error in HSE06's gap passes into these energies.", "The charge +1 would be stable if its energy weren't taken to move with the valence-band top from r²SCAN to HSE06. In our runs HSE06 gave about two thirds of such defects a positive charge, so any level near that band may be wrong, and +1 may be stable.", "At a charge of +1, where it isn't stable, the last carriers may be the band's own, which only so small a cell holds near the defect. The depth of the level (0/−1) is nearly all the valence-band top's move to HSE06's and the size correction, so it may in truth be shallow. Only the nearest neighbours are listed, so longer bonds may be left out."]}, "run_times": {"this_property": ["Our DFT code, r²SCAN single point (8 atoms, 75 k-points): 7 s on 4 vCPUs (AMD EPYC).", "Our DFT code, HSE06 single point with band energies (8 atoms, 5×5×5 k-mesh, bands at 4 k-points): 80 s on 16 vCPUs (AMD EPYC).", "Our DFT code, r²SCAN single point with band energies (8 atoms, 5×5×5 k-mesh, bands at 4 k-points): 10 s on 4 vCPUs (AMD EPYC).", "Our DFT code, r²SCAN DFPT permittivity and Born charges with their ground state (8 atoms, 75 k-points): 11 min on 4 vCPUs (AMD EPYC).", "Our DFT code, r²SCAN DFPT Γ-point phonons with their ground state (8 atoms, 75 k-points): 11 min on 16 vCPUs (AMD EPYC).", "pydefect, finite-size charge corrections, 10 runs: 2 to 3 s each on 4 vCPUs (AMD EPYC), summing to 24 s.", "Its runs, timed or not, include those on the perfect crystal, and any on an element, but not those behind its hull of competing phases."]}}